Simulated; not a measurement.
{"formula": "Na2Ti3O7", "space_group": "P2_1/m", "property": "the optical frequencies, with the atoms that move in each", "method": {"name": "lattice dynamics at Γ, starting from the crystal as relaxed in HSE06+D3", "program": "our DFT code", "run_in": "HSE06+D3", "as_run": ["Our DFT code calculated the vibrations at Γ by perturbation theory in HSE06+D3, for the relaxed crystal. The force constants come from a coarser k-mesh than usual, and are corrected by the change that r²SCAN shows between the two."], "in_general": "The harmonic frequencies at the zone centre of the primitive cell are calculated in the ground state's own method and magnetic order, for a metal or an insulator. They leave out the longitudinal shift, anharmonicity and the rest of the zone, so they can't show that a crystal is stable. Against 15 or more crystals' measurements, r²SCAN's and HSE06's highest frequency was typically 2 or 3% off, more if soft. Our DFT code gives the force constants, or VASP the forces on displaced atoms, from which our own scripts take them. The scripts impose the crystal's symmetry and the acoustic sum rule, and find the modes."}, "notes": ["Our DFT code calculated the vibrations at Γ by perturbation theory in HSE06+D3, for the relaxed crystal. The force constants come from a coarser k-mesh than usual, and are corrected by the change that r²SCAN shows between the two."], "values": {"lowest_optical_vibration_at_Γ_in_cm⁻¹": 79, "highest_vibration_at_Γ_without_the_longitudinal_shift_in_cm⁻¹": 958}, "structure": {"cell": {"a": 8.423, "b": 3.755, "c": 9.02, "beta": 101.78}, "sites": [["Na", "2e", -0.0026, 0.25, 0.1581], ["Na", "2e", 0.1822, 0.25, 0.5845], ["Ti", "2e", 0.5304, 0.25, 0.2806], ["Ti", "2e", 0.6482, 0.25, 0.9857], ["Ti", "2e", 0.752, 0.25, 0.6776], ["O", "2e", 0.3015, 0.25, 0.3164], ["O", "2e", 0.4143, 0.25, 0.043], ["O", "2e", 0.5158, 0.25, 0.7538], ["O", "2e", 0.649, 0.25, 0.4635], ["O", "2e", 0.7203, 0.25, 0.1891], ["O", "2e", 0.8283, 0.25, 0.9102], ["O", "2e", 0.9471, 0.25, 0.6529]], "relaxed_in": "HSE06+D3", "starting_structure": "a measured one from the Crystallography Open Database"}, "notes_on_the_results": {"notes": ["Optical vibrations at Γ in cm⁻¹, each with the element that has the largest share of its kinetic energy: 79 (90% Na), 79 (87% Na), 106 (36% Ti), 121 (63% Ti), 122 (75% Na), 124 (52% Na), 124 (87% Na), 125 (85% Na), 147 (67% Na), 158 (54% O), 161 (41% Na), 164 (54% O), 164 (67% Na), 179 (37% Ti), 183 (70% Ti), 203 (46% Na), 207 (53% Ti), 208 (62% Ti), 223 (52% Na), 225 (79% O), 230 (44% O), 231 (78% O), 243 (43% Ti), 247 (41% Na), 249 (49% O), 262 (59% O), 265 (69% O), 271 (69% O), 272 (35% Na), 287 (66% O), 293 (56% Ti), 293 (84% O), 297 (49% Ti), 298 (74% O), 303 (62% O), 309 (71% O), 311 (67% O), 324 (56% O), 328 (67% O), 334 (52% O), 347 (72% O), 359 (51% Ti), 363 (85% O), 400 (79% O), 400 (84% O), 412 (96% O), 427 (73% O), 462 (89% O), 465 (86% O), 482 (95% O), 502 (92% O), 503 (85% O), 503 (88% O), 518 (84% O), 546 (92% O), 572 (73% O), 585 (77% O), 602 (71% O), 604 (96% O), 647 (98% O), 673 (98% O), 691 (67% O), 712 (68% O), 747 (90% O), 775 (89% O), 857 (79% O), 883 (81% O), 932 (77% O), 958 (82% O). In a polar crystal these are the transverse frequencies.", "Each element's frequency in cm⁻¹, if one of its atoms moved in every primitive cell, all in step, with the other atoms held, as a root mean square over sites and directions: Na 183, Ti 372 and O 488. That leaves out the forces between an atom and its own copies, the nearest 3.8 Å away, so an atom that moved alone could be far faster. The root mean square of all the frequencies at Γ, with the three acoustic ones as zero, is 423 cm⁻¹."]}, "run_times": {"this_calculation": ["Our DFT code, HSE06+D3 DFPT Γ-point phonons with their ground state (24 atoms, 18 k-points): 68 min on 16 vCPUs (Intel Xeon).", "Our DFT code, r²SCAN DFPT Γ-point phonons with their ground state, 2 runs (24 atoms): 3.6 min (18 k-points) and 7.9 min (36 k-points) on 16 vCPUs (AMD EPYC).", "Together these used 21 vCPU-hours."]}}